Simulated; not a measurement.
{"formula": "Nb3VS6", "space_group": "P6_322", "property": "dilute substitutional solute", "of": {"solute": "Sc"}, "method": {"name": "r²SCAN supercell, relaxed in a fixed cell and corrected for its strain", "program": "dft", "known_error": "In pure non-magnetic metals, plain r²SCAN missed 22 measured heats of solution by 0.13 eV on average and up to 0.5, 32 changes of volume by 0.6 Å³ and up to 3.8, with transition metals' the worst, and 18 bindings with a vacancy by 0.07 eV and up to 0.2, and all three heats at saturation were 0.3 to 0.7 eV too high; no compound was checked; no magnet was checked in this functional."}, "notes": ["One atom of Sc took the place of one of V or Nb or S in an antiferromagnetic supercell of 60 atoms that repeats every 10.0 Å, and the atoms were relaxed in the fixed cell. Each of four unlike sites was calculated.", "An element's sites are numbered in the order in which the structure lists them.", "The remaining notes are on the crystal's structure and ground state.", "r²SCAN can give a metal moments that are too large, or that the real one lacks, and can choose the wrong order."], "caution": "Some of these results are doubtful; see the notes after them.", "structure": {"cell": {"a": 5.8, "c": 12.218}, "sites": [["Nb", "2a", 0, 0, 0], ["Nb", "4f", "1/3", "2/3", 0.5024], ["V", "2c", "1/3", "2/3", 0.25], ["S", "12i", 0.0032, 0.3346, 0.372]], "relaxed_in": "r²SCAN", "starting_structure": "a calculated one from the Materials Project"}, "values": {"replaces": "V", "heat_of_solution_from_its_element_eV": -4.58, "chemical_potential_of_the_replaced_atom_for_that_heat_from_its_element_eV": -2.85, "heat_of_solution_at_saturation_eV": 0.25, "change_of_volume_Å3_per_solute_atom": 7.8}, "ground_state": {"method": "r²SCAN", "program": "dft", "energy_above_hull_meV_per_atom": 0, "magnetic_order": "antiferromagnetic", "kind_of_order_is_decided_in_this_method": false}, "notes_on_the_results": {"notes": ["Its heat of solution on V is −4.58 eV, counted from hcp Sc (space group P6_3/mmc, ferromagnetic in r²SCAN, unlike the real metal; the moments lower that metal by about 40 meV per Sc atom), so dissolving it gives off heat. That is for the growth of the host that favours the solute most, with a chemical potential, counted from the element at 0 K, of −2.85 eV for V, in equilibrium with solid Nb₄VS₈ from the Materials Project. The heat would be −3.77 eV on Nb1, −3.61 eV on Nb2 and 0.04 eV on S, in the growth that favours each. So those differences needn't be site preferences. The Sc prefers the site of V to that of Nb1 by 2.03 eV where the host is grown poorest in V, the site of V to that of Nb1 by 0.81 eV where it is poorest in Nb, and the site of V to that of Nb1 by 1.68 eV where it is poorest in S. At saturation the heat on V is 0.25 eV, with chemical potentials, counted from the elements at 0 K, of −2.87 eV for Sc and −0.89 eV for V, in equilibrium with solid ScNb₃S₆ (structure by analogy). That heat depends on how stable solid ScNb₃S₆ really is, for which only a predicted structure was used. The higher the heat at saturation, the less dissolves.", "With the Sc on V, relaxing moves the nearest atoms: 6 S by 0.07 Å outwards. The Sc stays on the site, and as nearest neighbours has 6 S at 2.50 Å. By the cell's stress and the host's bulk modulus, each atom of Sc would swell the crystal by 7.8 Å³, or 44% of a mean atom's volume. For the fixed cell's strain, 0.02 eV has been taken off its energy there. The Sc itself has next to no moment. The cell has a net moment of 1.91 μB.", "On Nb1 the Sc would change the volume by +6.3 Å³, has next to no moment, and has 6 S at 2.52 Å. On Nb2 it would change the volume by +5.1 Å³, has next to no moment, and has 6 S at 2.51 to 2.54 Å. On S it would change the volume by +3.5 Å³, ends 1.98 Å off the site, has a moment of 0.23 μB, and has 5 S at 2.50 to 2.84 Å.", "No site between the atoms was calculated. Each cell was relaxed again after the Sc had been pushed 0.3 Å off its place, so that no symmetry could hold it. That gained no more than 0.02 eV. A lower form may still have been missed. Zero-point motion and the entropy of vibrations are left out.", "Only the neutral solute was calculated. The host's bands only touch or overlap slightly, so the real crystal may have a gap, and a charged solute may then cost less.", "The remaining notes are on the crystal's structure and ground state.", "The magnetic order is undecided, since the lowest states are too close to rank with confidence.", "The ground state's bands, in r²SCAN, touch or overlap only slightly, and that functional can close a real gap."]}, "run_times": {"this_property": ["Choice of a supercell: 3 s on 16 vCPUs (AMD EPYC).", "r²SCAN single point, 15 runs (spin-polarised): from 40 s (20 atoms, 540 k-points) to 8.4 min (60 atoms, 180 k-points) on 16 vCPUs (AMD EPYC), summing to 28 min.", "r²SCAN relaxation in a fixed cell, 12 runs (60 atoms, 3×3×3 k-mesh, spin-polarised): from 63 s (4 steps) to 13 min (24 steps) on 16 vCPUs (AMD EPYC), summing to 35 min.", "Together these used 17 vCPU-hours.", "Its runs, timed or not, include those on the perfect crystal, but not any shared ones behind its elements' energies and its competing phases."]}}